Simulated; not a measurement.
{"series": "Ions by the loss of H from ScH2X, in the gas", "what_changes": "the ligand X", "about": "These values are gathered from the members' own records, and the series may have further members that aren't given here. A pair of members is compared in the methods that have both. The methods disagree on it if two put it in opposite orders, each by more than any stated margin, and it's otherwise too close to tell if one is within that margin. Signs are counted likewise. A percentage is null where the mean size is within the margin. Agreement between methods doesn't show that they're right.", "quantities": [{"quantity": "the threshold at 0 K of dissociative attachment, with the electron on what is lost, in eV", "methods_and_checks": ["A threshold is the least energy that an electron has to bring for the parts at rest, with no barrier or resonance calculated, and a negative one means that the step gives out energy. Single points in PySCF, in a triple-zeta basis with diffuse functions (quadruple zeta for CCSD(T)), on ωB97X-D3(BJ) structures, with a shared spin–orbit shift and, unless the value is vertical, zero-point energy. A member may never have been made. Each ion has the lowest form that any start reached. Other isomers weren't searched for, and may lie lower. Thresholds of attachment aren't checked against measurements."], "members": [{"member": "e⁻ + ScH3 → ScH2 + H⁻ (X = H)", "ωB97M-V": 2.22, "PBE0-D3(BJ)": 2.26, "r²SCAN-D4": 2.23, "B2GP-PLYP-D3(BJ)": 2.44, "CCSD(T)": 2.39}, {"member": "e⁻ + ScH2(NH2) → ScH(NH2) + H⁻ (X = NH2, amido)", "ωB97M-V": 2.4, "PBE0-D3(BJ)": 2.39, "r²SCAN-D4": 2.38, "B2GP-PLYP-D3(BJ)": 2.56, "CCSD(T)": 2.48}, {"member": "e⁻ + ScH2(OH) → ScH(OH) + H⁻ (X = OH, hydroxo)", "ωB97M-V": 2.33, "PBE0-D3(BJ)": 2.33, "r²SCAN-D4": 2.28, "B2GP-PLYP-D3(BJ)": 2.51, "CCSD(T)": 2.46}], "agreement": {"margin": 0.05, "all methods": {"on_each_member's_sign": {"agree": 3, "disagree": 0}, "on_each_pair's_order": {"agree": 1, "disagree": 0, "too_close_to_tell": 2}}, "PBE0-D3(BJ) against ωB97M-V": {"on_each_member's_sign": {"agree": 3, "disagree": 0}, "on_each_pair's_order": {"agree": 3, "disagree": 0}, "mean_difference": 0.01, "mean_absolute_difference_as_percent_of_the_mean_size": 0.7, "mean_absolute_difference_in_changes_between_members_as_percent_of_their_mean_size": 27.8}, "r²SCAN-D4 against ωB97M-V": {"on_each_member's_sign": {"agree": 3, "disagree": 0}, "on_each_pair's_order": {"agree": 2, "disagree": 0, "too_close_to_tell": 1}, "mean_difference": -0.02, "mean_absolute_difference_as_percent_of_the_mean_size": 1.2, "mean_absolute_difference_in_changes_between_members_as_percent_of_their_mean_size": 33.3}, "B2GP-PLYP-D3(BJ) against ωB97M-V": {"on_each_member's_sign": {"agree": 3, "disagree": 0}, "on_each_pair's_order": {"agree": 2, "disagree": 0, "too_close_to_tell": 1}, "mean_difference": 0.187, "mean_absolute_difference_as_percent_of_the_mean_size": 8.1, "mean_absolute_difference_in_changes_between_members_as_percent_of_their_mean_size": 33.3}, "CCSD(T) against ωB97M-V": {"on_each_member's_sign": {"agree": 3, "disagree": 0}, "on_each_pair's_order": {"agree": 2, "disagree": 0, "too_close_to_tell": 1}, "mean_difference": 0.127, "mean_absolute_difference_as_percent_of_the_mean_size": 5.5, "mean_absolute_difference_in_changes_between_members_as_percent_of_their_mean_size": 50.0}}}, {"quantity": "the threshold at 0 K of dissociative ionisation, in eV", "methods_and_checks": ["A threshold is the least energy that an electron has to bring for the parts at rest, with no barrier or resonance calculated, and a negative one means that the step gives out energy. Single points in PySCF, in a triple-zeta basis with diffuse functions (quadruple zeta for CCSD(T)), on ωB97X-D3(BJ) structures, with a shared spin–orbit shift and, unless the value is vertical, zero-point energy. A member may never have been made. Each ion has the lowest form that any start reached. Other isomers weren't searched for, and may lie lower. The check that follows covers only the members that are marked as within it. On 16 measured thresholds of dissociative ionisation (of halomethanes, three hydrides and three carbonyls), ωB97M-V is off by a mean of 0.25 eV (2.1%), which passes the limit of 3% that was set beforehand, as do its trends."], "members": [{"member": "e⁻ + ScH3 → ScH2⁺ + H + 2 e⁻ (X = H)", "note": "The methods disagree on the spin of ScH2⁺: the triplet is lower in PBE0-D3(BJ), by up to 0.02 eV. The relaxed ScH2⁺ is taken as the singlet in every method.", "ωB97M-V": 9.68, "PBE0-D3(BJ)": 9.58, "r²SCAN-D4": 9.63, "B2GP-PLYP-D3(BJ)": 9.68, "CCSD(T)": 9.81}, {"member": "e⁻ + ScH2(NH2) → ScH(NH2)⁺ (rearranged) + H + 2 e⁻ (X = NH2, amido)", "note": "ScH(NH2)⁺ has 1 stretched or broken Sc–H bond (2.88 Å) and 1 new N–H contact at a bonding distance (1.02 Å). So this value isn't comparable with an intact ion's. The methods disagree on the spin of ScH(NH2)⁺: the singlet is lower in r²SCAN-D4, by up to 0.06 eV. The relaxed ScH(NH2)⁺ is taken as the triplet in every method.", "ωB97M-V": 9.47, "PBE0-D3(BJ)": 9.23, "r²SCAN-D4": 9.4, "B2GP-PLYP-D3(BJ)": 9.43, "CCSD(T)": 9.74}, {"member": "e⁻ + ScH2(OH) → ScH(OH)⁺ + H + 2 e⁻ (X = OH, hydroxo)", "ωB97M-V": 9.36, "PBE0-D3(BJ)": 9.21, "r²SCAN-D4": 9.21, "B2GP-PLYP-D3(BJ)": 9.34, "CCSD(T)": 9.48}], "agreement": {"margin": 0.05, "all methods": {"on_each_member's_sign": {"agree": 3, "disagree": 0}, "on_each_pair's_order": {"agree": 2, "disagree": 0, "too_close_to_tell": 1}}, "PBE0-D3(BJ) against ωB97M-V": {"on_each_member's_sign": {"agree": 3, "disagree": 0}, "on_each_pair's_order": {"agree": 2, "disagree": 0, "too_close_to_tell": 1}, "mean_difference": -0.163, "mean_absolute_difference_as_percent_of_the_mean_size": 1.7, "mean_absolute_difference_in_changes_between_members_as_percent_of_their_mean_size": 43.8}, "r²SCAN-D4 against ωB97M-V": {"on_each_member's_sign": {"agree": 3, "disagree": 0}, "on_each_pair's_order": {"agree": 3, "disagree": 0}, "mean_difference": -0.09, "mean_absolute_difference_as_percent_of_the_mean_size": 0.9, "mean_absolute_difference_in_changes_between_members_as_percent_of_their_mean_size": 31.2}, "B2GP-PLYP-D3(BJ) against ωB97M-V": {"on_each_member's_sign": {"agree": 3, "disagree": 0}, "on_each_pair's_order": {"agree": 3, "disagree": 0}, "mean_difference": -0.02, "mean_absolute_difference_as_percent_of_the_mean_size": 0.2, "mean_absolute_difference_in_changes_between_members_as_percent_of_their_mean_size": 12.5}, "CCSD(T) against ωB97M-V": {"on_each_member's_sign": {"agree": 3, "disagree": 0}, "on_each_pair's_order": {"agree": 3, "disagree": 0}, "mean_difference": 0.173, "mean_absolute_difference_as_percent_of_the_mean_size": 1.8, "mean_absolute_difference_in_changes_between_members_as_percent_of_their_mean_size": 46.9}}}, {"quantity": "the threshold at 0 K of dissociative attachment, with the electron on what remains, in eV", "methods_and_checks": ["A threshold is the least energy that an electron has to bring for the parts at rest, with no barrier or resonance calculated, and a negative one means that the step gives out energy. Single points in PySCF, in a triple-zeta basis with diffuse functions (quadruple zeta for CCSD(T)), on ωB97X-D3(BJ) structures, with a shared spin–orbit shift and, unless the value is vertical, zero-point energy. A member may never have been made. Each ion has the lowest form that any start reached. Other isomers weren't searched for, and may lie lower. Thresholds of attachment aren't checked against measurements."], "members": [{"member": "e⁻ + ScH3 → ScH2⁻ + H (X = H)", "note": "In ωB97M-V, ScH2⁻ is a mixture of spins (⟨S²⟩ is 0.46, against 0.00 for a pure singlet), and no energy is corrected for that.", "ωB97M-V": 2.34, "PBE0-D3(BJ)": 2.07, "r²SCAN-D4": 2.08, "B2GP-PLYP-D3(BJ)": 2.3, "CCSD(T)": 2.26}, {"member": "e⁻ + ScH2(NH2) → ScH(NH2)⁻ + H (X = NH2, amido)", "note": "In the reference determinant of CCSD(T), ScH(NH2)⁻ is a mixture of spins (⟨S²⟩ is 0.53, against 0.00 for a pure singlet), which makes CCSD(T) less sure.", "ωB97M-V": 2.55, "PBE0-D3(BJ)": 2.36, "r²SCAN-D4": 2.38, "B2GP-PLYP-D3(BJ)": 2.44, "CCSD(T)": 2.42}, {"member": "e⁻ + ScH2(OH) → ScH(OH)⁻ + H (X = OH, hydroxo)", "note": "In the reference determinant of CCSD(T), ScH(OH)⁻ is a mixture of spins (⟨S²⟩ is 0.56, against 0.00 for a pure singlet), which makes CCSD(T) less sure.", "ωB97M-V": 2.49, "PBE0-D3(BJ)": 2.27, "r²SCAN-D4": 2.28, "B2GP-PLYP-D3(BJ)": 2.39, "CCSD(T)": 2.39}], "agreement": {"margin": 0.05, "all methods": {"on_each_member's_sign": {"agree": 3, "disagree": 0}, "on_each_pair's_order": {"agree": 2, "disagree": 0, "too_close_to_tell": 1}}, "PBE0-D3(BJ) against ωB97M-V": {"on_each_member's_sign": {"agree": 3, "disagree": 0}, "on_each_pair's_order": {"agree": 3, "disagree": 0}, "mean_difference": -0.227, "mean_absolute_difference_as_percent_of_the_mean_size": 9.2, "mean_absolute_difference_in_changes_between_members_as_percent_of_their_mean_size": 38.1}, "r²SCAN-D4 against ωB97M-V": {"on_each_member's_sign": {"agree": 3, "disagree": 0}, "on_each_pair's_order": {"agree": 3, "disagree": 0}, "mean_difference": -0.213, "mean_absolute_difference_as_percent_of_the_mean_size": 8.7, "mean_absolute_difference_in_changes_between_members_as_percent_of_their_mean_size": 42.9}, "B2GP-PLYP-D3(BJ) against ωB97M-V": {"on_each_member's_sign": {"agree": 3, "disagree": 0}, "on_each_pair's_order": {"agree": 2, "disagree": 0, "too_close_to_tell": 1}, "mean_difference": -0.0833, "mean_absolute_difference_as_percent_of_the_mean_size": 3.4, "mean_absolute_difference_in_changes_between_members_as_percent_of_their_mean_size": 33.3}, "CCSD(T) against ωB97M-V": {"on_each_member's_sign": {"agree": 3, "disagree": 0}, "on_each_pair's_order": {"agree": 2, "disagree": 0, "too_close_to_tell": 1}, "mean_difference": -0.103, "mean_absolute_difference_as_percent_of_the_mean_size": 4.2, "mean_absolute_difference_in_changes_between_members_as_percent_of_their_mean_size": 23.8}}}]}